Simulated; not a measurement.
{"series": "CCHCHCHCHC*, on the clean faces of conductors", "what_changes": "the face", "about": "These values are gathered from the members' own records, and the series may have further members that aren't given here. A pair of members is compared in the methods that have both. The methods disagree on it if two put it in opposite orders, each by more than any stated margin, and it's otherwise too close to tell if one is within that margin. Signs are counted likewise. A percentage is null where the mean size is within the margin. Agreement between methods doesn't show that they're right.", "quantities": [{"quantity": "the energy of 6 CH4(g) → CCHCHCHCHC* + 10 H2(g), in eV", "methods_and_checks": ["Plane-wave PAW DFT. rev-vdW-DF2 made the structures and vibrations, from starts that learned potentials proposed, and r²SCAN+rVV10, optB88-vdW and RPBE are single points on those structures. optB88-vdW is close kin to rev-vdW-DF2, so their agreement shows little, and RPBE has no dispersion, so it binds large fragments too weakly. A star marks what is adsorbed. Each fragment is alone in its cell on a clean face, where a film that grows is crowded and rough. Energies are electronic, with no zero-point energy unless they say so. Against 9 binding energies of H, O and small molecules on Ru, Rh and Ir, derived from measurements, the mean absolute error was 0.33 eV (29% of the mean size) in rev-vdW-DF2, 0.49 (43%) in r²SCAN+rVV10, 0.33 (29%) in optB88-vdW and 0.29 (25%) in RPBE. In rev-vdW-DF2, all of them were too strong. RPBE's error is mostly that of NH₃ and two alkanes, which it binds too weakly or not at all. In rev-vdW-DF2, 7 differences between them of over 0.2 eV (0.61 on average) were 25% off, and 100% had the right sign. So rev-vdW-DF2 missed our pass mark (0.2 eV and 25%, with differences under 50% off and 85% right in sign). Trends between faces are barely tested. No measured case had a halogen, a precursor or a large ligand, or was on Mo or a compound."], "members": [{"member": "C54-TiSi₂(111)", "rev-vdW-DF2": 7.22, "r²SCAN+rVV10": 8.24, "optB88-vdW": 7.17, "RPBE": 9.13}, {"member": "C54-TiSi₂(131)", "rev-vdW-DF2": 6.24, "r²SCAN+rVV10": 7.16, "optB88-vdW": 6.23, "RPBE": 8.35}, {"member": "CsCl-type RuSi(110)", "rev-vdW-DF2": 7.5, "r²SCAN+rVV10": 8.42, "optB88-vdW": 7.54, "RPBE": 9.63}, {"member": "Ir(100)", "rev-vdW-DF2": 5.2, "r²SCAN+rVV10": 5.74, "optB88-vdW": 5.52, "RPBE": 7.39}, {"member": "Ir(111)", "rev-vdW-DF2": 5.3, "r²SCAN+rVV10": 5.76, "optB88-vdW": 5.53, "RPBE": 7.51}, {"member": "Mo(110)", "rev-vdW-DF2": 4.51, "r²SCAN+rVV10": 5.14, "optB88-vdW": 4.66, "RPBE": 6.61}, {"member": "Mo₃Si(110)", "rev-vdW-DF2": 6.91, "r²SCAN+rVV10": 7.93, "optB88-vdW": 7.06, "RPBE": 9.06}, {"member": "Mo₅Si₃(110)", "rev-vdW-DF2": 6.69, "r²SCAN+rVV10": 7.47, "optB88-vdW": 6.63, "RPBE": 8.59}, {"member": "Pt(111)", "rev-vdW-DF2": 6.06, "r²SCAN+rVV10": 6.64, "optB88-vdW": 6.1, "RPBE": 7.84}, {"member": "Rh(111)", "rev-vdW-DF2": 5.46, "r²SCAN+rVV10": 6.0, "optB88-vdW": 5.63, "RPBE": 7.67}, {"member": "Ru(0001)", "rev-vdW-DF2": 4.92, "r²SCAN+rVV10": 5.47, "optB88-vdW": 5.12, "RPBE": 7.15}, {"member": "Ru(10-11)", "rev-vdW-DF2": 4.13, "r²SCAN+rVV10": 4.64, "optB88-vdW": 4.46, "RPBE": 6.45}, {"member": "Ru(10-15)", "rev-vdW-DF2": 4.26, "r²SCAN+rVV10": 4.88, "optB88-vdW": 4.47, "RPBE": 6.57}, {"member": "RuAl(110)", "rev-vdW-DF2": 5.82, "r²SCAN+rVV10": 6.35, "optB88-vdW": 6.04, "RPBE": 7.81}, {"member": "TiSi(210)", "rev-vdW-DF2": 6.62, "r²SCAN+rVV10": 7.58, "optB88-vdW": 6.61, "RPBE": 8.74}], "agreement": {"margin": 0.05, "all methods but RPBE": {"on_each_member's_sign": {"agree": 15, "disagree": 0}, "on_each_pair's_order": {"agree": 102, "disagree": 1, "too_close_to_tell": 2}}, "all methods": {"on_each_member's_sign": {"agree": 15, "disagree": 0}, "on_each_pair's_order": {"agree": 100, "disagree": 1, "too_close_to_tell": 4}}, "r²SCAN+rVV10 against rev-vdW-DF2": {"on_each_member's_sign": {"agree": 15, "disagree": 0}, "on_each_pair's_order": {"agree": 103, "disagree": 1, "too_close_to_tell": 1}, "mean_difference": 0.705, "mean_absolute_difference_as_percent_of_the_mean_size": 12.2, "mean_absolute_difference_in_changes_between_members_as_percent_of_their_mean_size": 18.3}, "optB88-vdW against rev-vdW-DF2": {"on_each_member's_sign": {"agree": 15, "disagree": 0}, "on_each_pair's_order": {"agree": 102, "disagree": 0, "too_close_to_tell": 3}, "mean_difference": 0.129, "mean_absolute_difference_as_percent_of_the_mean_size": 2.5, "mean_absolute_difference_in_changes_between_members_as_percent_of_their_mean_size": 11.8}, "RPBE against rev-vdW-DF2": {"on_each_member's_sign": {"agree": 15, "disagree": 0}, "on_each_pair's_order": {"agree": 102, "disagree": 1, "too_close_to_tell": 2}, "mean_difference": 2.11, "mean_absolute_difference_as_percent_of_the_mean_size": 36.5, "mean_absolute_difference_in_changes_between_members_as_percent_of_their_mean_size": 13.8}}}]}